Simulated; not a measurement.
{"formula": "MgAu11", "space_group": "Cmmm", "property": "Mössbauer parameters", "of": {"nucleus": "197Au"}, "method": {"name": "r²SCAN", "program": "dft", "known_error": "Those of linear gold(I) were 11 to 38% too small, and those of square-planar gold(III) up to 1.9 mm/s off, most of all where the measured one is near zero."}, "notes": ["Spin–orbit coupling is left out, which can move the gradients at and beside Au. In our tests it moved some heavy elements' by next to nothing, and Bi's in Bi₂Se₃ by over half.", "Where the asymmetry is near 1, the signs and Vzz's axis say little."], "caution": "Some of these results are doubtful; see the notes after them.", "values": {"sites": {"Au1": {"isomer_shift_mm_per_s": null, "quadrupole_splitting_mm_per_s": 0.29, "Vzz_1e21_V_per_m2": 2.39, "asymmetry": 0.98}, "Au2": {"isomer_shift_mm_per_s": null, "quadrupole_splitting_mm_per_s": -0.83, "Vzz_1e21_V_per_m2": -7.74, "asymmetry": 0.23, "Vzz_axis": "along c"}, "Au3": {"isomer_shift_mm_per_s": null, "quadrupole_splitting_mm_per_s": -0.11}, "Au4": {"isomer_shift_mm_per_s": null, "quadrupole_splitting_mm_per_s": -0.72, "Vzz_1e21_V_per_m2": -6.72, "asymmetry": 0.15, "Vzz_axis": "along b"}, "Au5": {"isomer_shift_mm_per_s": null, "quadrupole_splitting_mm_per_s": 0.43, "Vzz_1e21_V_per_m2": 4.02, "asymmetry": 0.35, "Vzz_axis": "along its bonds to Au and Mg"}}}, "structure": {"cell": {"a": 4.064, "b": 12.45, "c": 8.277}, "sites": [["Mg", "2a", 0, 0, 0], ["Au", "2d", 0, 0, 0.5], ["Au", "4i", 0, 0.3369, 0], ["Au", "4j", 0, 0.3342, 0.5], ["Au", "4l", 0, 0.5, 0.2445], ["Au", "8n", 0, 0.1658, 0.248]], "relaxed_in": "r²SCAN", "starting_structure": "a guess, made by putting other elements into another crystal's structure, and relaxing or resizing it with learned potentials"}, "ground_state": {"method": "r²SCAN", "program": "dft", "energy_above_hull_meV_per_atom": 3, "magnetic_order": "none"}, "notes_on_the_results": {"notes": ["The parameters are for atoms at rest. Velocities are for the γ ray of 77.3 keV. The splitting has the sign of eQVzz, for the ground level's tabulated quadrupole moment Q of +547 mb (Stone, IAEA, INDC(NDS)-0833, 2021). A site's number counts its element's sites in the structure's order.", "At Au1 the isomer shift comes out as −0.81 mm/s.", "At Au1, a coarser mesh of k-points changes the quadrupole splitting by 0.05 mm/s.", "At Au1 the asymmetry is so near 1 that the quadrupole splitting and Vzz have no sign.", "At Au2 the isomer shift comes out as +0.19 mm/s.", "At Au3 the isomer shift comes out as −0.76 mm/s.", "At Au3, a coarser mesh of k-points changes the quadrupole splitting by 0.05 mm/s.", "So its gradient, in 10²¹ V/m², isn't given as a value: Vzz = −1.06 along a and η = 0.36.", "At Au4 the isomer shift comes out as +0.16 mm/s.", "At Au5 the isomer shift comes out as −0.31 mm/s.", "By Löwdin's projections in the DFT code, Au2's d orbitals hold 9.79 electrons, and dxy + dx²−y² − (dxz + dyz)/2 − dz² is +0.01, with z along the axis of Vzz; Au4's d orbitals hold 9.78 electrons, and dxy + dx²−y² − (dxz + dyz)/2 − dz² is +0.01, with z along the axis of Vzz; Au5's d orbitals hold 9.78 electrons, and dxy + dx²−y² − (dxz + dyz)/2 − dz² is 0.00, with z along the axis of Vzz. These counts move charge from anions to cations, so they compare only between sites with like neighbours, and to about 0.03 electron. A positive imbalance makes Vzz more positive, but uneven p orbitals, which aren't counted, often outweigh it.", "The isomer shift is against a source in Pt, from the density at the nucleus by a straight line that is fitted to the measured shifts of 12 sites. It misses those by nearly a fifth of their range, so the shift isn't given as a value."]}, "run_times": {"this_property": ["r²SCAN single point with electric field gradients (12 atoms, 960 k-points): 1.7 min on 4 vCPUs (Intel Xeon).", "r²SCAN single point with electric field gradients on a coarser k-mesh as a check (12 atoms, 384 k-points): 30 s on 4 vCPUs (Intel Xeon).", "r²SCAN single point (12 atoms, 384 k-points): 53 s on 4 vCPUs (AMD EPYC).", "Together these used 12 vCPU-minutes."]}}